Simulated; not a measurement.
{"formula": "CsSnMoF6", "space_group": "Imma", "property": "effective masses", "method": {"name": "r²SCAN+U without spin–orbit coupling or phonons, as the bare bands' conductivity masses, averaged over each edge's carriers at 300 K", "program": "The DFT code and BoltzTraP2 26.3.1", "known_error": "We have no test on magnets, whose masses depend strongly on the functional and the U."}, "notes": ["A carrier's mass is the harmonic mean over directions.", "The distance to the next band is the least at one k-point, among the states within 0.1 eV of the edge.", "Spin–orbit coupling on its heavy atoms can change the masses markedly.", "The moments are held in their order, which a real crystal may have lost at 300 K. Another order, even of nearly the same energy, can halve or double a heavy mass.", "These masses can depend strongly on the U, and with the same U two codes differed by a quarter in one of our tests. Real carriers in such a crystal may hop as small polarons, which are left out.", "The remaining notes are on the crystal's structure and ground state.", "The gap in r²SCAN+U may be too narrow, but a U on Mo or W can also open a gap in a crystal that is really a metal.", "r²SCAN+U can choose the wrong magnetic order, or give one to a crystal that really has none."], "caution": "The crystal's structure or ground state is in some doubt; see the notes after the results.", "values": {"electron_mass_mₑ": 1.1, "electron_masses_by_direction_mₑ": {"along b": 1.0, "along c": 1.0, "along a": 1.2}, "electron_density_of_states_mass_mₑ": 1.0, "effective_density_of_conduction_states_at_300_K_per_cm3": 2.6e+19, "distance_to_the_next_conduction_band_of_its_spin_eV": 0.48, "hole_mass_mₑ": 1.7, "hole_masses_by_direction_mₑ": {"along a": 0.94, "along c": 2.4, "along b": 3.9}, "hole_density_of_states_mass_mₑ": 1.8, "effective_density_of_valence_states_at_300_K_per_cm3": 6.1e+19, "distance_to_the_next_valence_band_of_its_spin_eV": 0.07}, "structure": {"cell": {"a": 8.08, "b": 7.815, "c": 10.868}, "sites": [["Cs", "4e", 0, 0.25, 0.6508], ["Sn", "4c", 0.25, 0.25, 0.25], ["Mo", "4a", 0, 0, 0], ["F", "4e", 0, 0.25, 0.3553], ["F", "4e", 0, 0.25, 1.0614], ["F", "16j", 0.1787, -0.0211, 0.1333]], "relaxed_in": "r²SCAN+U (U = 2.7 eV on Mo)", "starting_structure": "a calculated one from the Alexandria database"}, "ground_state": {"method": "r²SCAN+U", "program": "dft", "energy_above_hull_meV_per_atom": 58, "magnetic_order": "antiferromagnetic"}, "notes_on_the_results": {"notes": ["The magnetic cell is twice as large as the crystal's primitive cell. That folds the bands, so the next band can be the same one, brought from another wavevector.", "The remaining notes are on the crystal's structure and ground state.", "The crystal's relaxation moved far from the starting structure."]}, "run_times": {"this_property": ["r²SCAN+U single point with band energies, 5 runs (36 atoms, 64 k-points, spin-polarised): from 35 s (bands at 24 k-points) to 4.7 min (bands at 320 k-points) on 16 vCPUs (Intel Xeon), summing to 13 min.", "BoltzTraP2, band interpolation and Boltzmann transport (36 atoms, 14 bands, 383 irreducible k-points): 6 s on 4 vCPUs (Intel Xeon).", "Together these used 3.5 vCPU-hours."]}}